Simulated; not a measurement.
{"formula": "ZnCr2S4", "space_group": "Fd-3m", "property": "magnetic ordering temperature, exchange couplings and magnons", "method": {"name": "r²SCAN fit to collinear orders' energies, with a classical Monte Carlo", "program": "The DFT code and UppASD 6.0.2", "known_error": "On insulators in our tests, it came within a quarter of the measured ordering temperature for 8 of 17, and was mostly too high."}, "notes": ["These values belong to the calculated collinear order, which may well not be the real one, and another order would have others.", "The couplings are from the energies of collinear orders, with the relaxed crystal held. 10 runs were made, in cells of up to 28 atoms. The k-meshes have 32 to 64 points.", "The model leaves out anisotropy, which can hold a collinear order against a small gain.", "The Curie–Weiss temperature is much rougher than an ordering temperature, and can have the wrong sign where couplings compete.", "A coupling's neighbours are the number of such pairs that an atom of its first site has, on average.", "With the same couplings, quantum spins S would have mean-field and Curie–Weiss temperatures (S + 1)/S times as large as these classical ones.", "For Cr, Mn, Fe and Ni, r²SCAN's couplings are about 1.2 to 2.2 times too strong (judging by Alaei et al., arXiv:2504.15764). Classical spins order too low, which partly hides that in the temperature.", "The remaining notes are on the crystal's structure and ground state.", "r²SCAN can choose the wrong magnetic order, or give one to a crystal that really has none."], "caution": "Some of these results are doubtful; see the notes after them.", "structure": {"origin_choice": 2, "cell": {"a": 10.002}, "sites": [["Zn", "8a", 0.125, 0.125, 0.125], ["Cr", "16d", 0.5, 0.5, 0.5], ["S", "32e", 0.2596, 0.2596, 0.2596]], "relaxed_in": "r²SCAN", "starting_structure": "a measured one from the Crystallography Open Database"}, "values": {"curie_temperature_K": null, "mean_field_temperature_K": null, "curie_weiss_temperature_K": 98, "model_keeps_the_order": false, "magnon_bandwidth_meV": null, "mean_spins_with_what_they_induce_μB": {"Cr": 3.0}, "chief_couplings": [{"pair": "Cr–Cr", "distance_Å": 3.54, "neighbours": 6, "J_meV": 6.43}, {"pair": "Cr–Cr", "distance_Å": 7.07, "neighbours": 6, "J_meV": -1.49}, {"pair": "Cr–Cr", "distance_Å": 7.07, "neighbours": 6, "J_meV": -0.72}]}, "measured": ["The measured magnetic order is antiferromagnetic, with helical and commensurate orders coexisting, at 2 K, by neutron diffraction, on a powder (Yokaichiya et al., arXiv:0811.3084, 2008).", "The measured Néel temperature is 15 K, into a helical order, by magnetic susceptibility, on a polycrystal (Hemberger et al., arXiv:cond-mat/0603627, 2006).", "The measured Weiss temperature is 7.9 K, from the magnetic susceptibility (Rudolf et al., arXiv:cond-mat/0701080, 2007).", "A real order can be non-collinear, or repeat over a longer distance than any of the few arrangements that are calculated.", "A measured Weiss temperature is the intercept of a fit, and depends on the range that is fitted and on the crystal field as well as on the exchange.", "Measured: Curie-Weiss temperature 10 K.", "Measured: Curie-Weiss temperature 10 K (fit above 100 K)."], "ground_state": {"method": "r²SCAN", "program": "dft", "energy_above_hull_meV_per_atom": 0, "magnetic_order": "ferromagnetic"}, "notes_on_the_results": {"notes": ["They are fitted to E = −Σ J e·e over pairs of unit vectors, so a positive J favours parallel spins. There are 4 couplings, out to 7.1 Å, which take in those of longer bonds. Of the couplings, 1 is too small to tell from none, and taken as none. The fit misses the energies by 0.43 meV per spin, where those energies span 26 meV per spin. So large a misfit could hide weak couplings that matter, so the results are rough.", "All of one atom's couplings add up to: Cr +25.3 meV.", "Cooled in UppASD, the model ends in a spiral with a period of about 20 Å, 0.66 meV per spin below this order. That gain is 4.9% of the cooled state's energy. In that state the Cr–Cr pairs at 3.54 Å that are parallel in this order have a mean cosine of +0.81, and the Cr–Cr pairs at 7.07 Å that are parallel in this order have a mean cosine of +0.33. The gain is under twice what the fit misses its own energies by, so it doesn't show which state is really lower.", "In a classical Monte Carlo (UppASD) the cooled state orders at 17 K, against 103 K in mean field. Since that state isn't the collinear order that was calculated, neither of its temperatures is given as a value.", "The remaining notes are on the crystal's structure and ground state.", "Without a U, the gap in r²SCAN of a compound with moments on an open d shell can be several times too narrow."]}, "run_times": {"this_property": ["r²SCAN single point, 8 runs (spin-polarised): from 14 s (14 atoms, 4×4×4 k-mesh) to 87 s (28 atoms, 36 k-points) on 4 vCPUs (AMD EPYC), summing to 7.1 min.", "r²SCAN single point, 2 runs (28 atoms, 32 k-points, spin-polarised): 25 to 30 s each on 16 vCPUs (AMD EPYC).", "UppASD, classical Heisenberg Monte Carlo temperature scan with the model's ground state (4 spins and 36 couplings per cell, supercells of some thousands of spins): 13 s on 16 vCPUs (Intel Xeon).", "Together these used 46 vCPU-minutes."]}}